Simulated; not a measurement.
{"property": "adsorption energy", "adsorbate": "WF6", "adsorbate_name": "tungsten hexafluoride", "adsorbate_formula": "F6W", "surface": "bare tetragonal W₂N(001), of the β-Mo₂N type", "series": ["Adsorption of WF6 on the bare (100) faces of cubic nitrides and carbides, changing the compound"], "definition": "The energy of the slab with one adsorbate, less those of the relaxed clean slab and the free adsorbate, so that a negative one means binding. It has no zero-point, thermal or spin–orbit term.", "method": "Plane-wave PAW DFT, with a dipole correction and Gaussian smearing of 0.2 eV, extrapolated to none. r²SCAN+rVV10 relaxed the slabs at a cutoff of 570 eV with a shifted 2×2 mesh, and their energies are single points with a Γ-centred 3×3 mesh. rev-vdW-DF2 and vdW-DF2 each relaxed the lowest structure and its references again, with no search of its own (so a looser form may be lower in it) and with the slab scaled to its own lattice, at 510 eV (570 for vdW-DF2). The free adsorbate is in a box, at Γ with 0.01 eV of smearing. The DFT code's cutoffs are the middle of a smooth edge, and its single points have its search for lower electronic states. The slab's runs have no spin, and that with the adsorbate was tested for a magnetic state.", "slab": "The slab was cut from the bulk crystal, with 4 atomic layers. The lowest 2 are held at the bulk's places. The best arrangements from annealing with the learned potential PET-MAD-S were at most 0.01 eV lower in DFT. Its cell has 64 W and 32 N, and one adsorbate on one side, which is 0.68 per nm².", "search": "The learned potential PET-MAD with D3 and another learned potential proposed poses from 240 starts and 48 further moves. DFT took a few steps in 10 trials, and went on to relax 4. The search was for the whole molecule, and didn't look for its reactions, whose products may lie much lower. Starts were put in contact, so a barrier may lie between the gas and a structure here.", "known_errors": "Against 5 measured energies of small molecules on RuO₂, IrO₂ and TiN, r²SCAN+rVV10 failed our check. It missed them by 0.47 eV on average (41% of their mean), mostly binding too strongly. The other methods' errors in the energies were 31% in rev-vdW-DF2, 17% in vdW-DF2 and 36% in RPBE. None of those adsorbates had F or W. Against the RPA on its own structures, on Cu, Ru, Mo and TiN, r²SCAN+rVV10 bound molecules more strongly by 0.42 eV on average (44%, in 38 cases), and atoms and radicals by 0.45 eV (12%, in 17). rev-vdW-DF2 did so by 21% and 13%. In 70 random cases, two searches that were at least as thorough as this one differed by over 0.05 eV in five (by up to 1.2 eV, or about 50%), and in a sixth only one of them found a minimum with the molecule whole. So a lower structure is missed in a few per cent or more. In 25 cases, 1.3 to 2 times the area moved the energy by 0.02 eV on average (1%), and 0.19 at most. On ten metallic faces two more held layers moved CO's and O's energies by 0.06 eV on average (2%), and by 0.13 at most.", "notes": ["This ordered crystal is a model of the cubic phase, whose N atoms are disordered.", "The energies here count from a higher, metastable form."], "doubts": ["Some of these results are doubtful; see the notes after them."], "adsorption_energy_eV": {"r²SCAN+rVV10": -4.14, "rev-vdW-DF2": -3.23, "vdW-DF2": -2.99}, "agreement": "The 3 functionals agree on the sign. They span 1.15 eV, or 28% of r²SCAN+rVV10's value.", "in_r²SCAN+rVV10": {"geometry": {"about": "A bond here is a distance within 0.4 Å of the sum of two covalent radii, or 0.3 Å with H.", "binding": "Its W is bonded to 1 N and 1 W of the surface; 4 of its F are each bonded to 1 W of the surface.", "bonds_to_the_surface": {"adsorbate W (which had bonds to 6 F) to surface W (which had 3 N among its neighbours)": {"ang": [2.61], "bond_index_ICOBI": [0.86]}, "adsorbate W (which had bonds to 6 F) to surface N (which had bonds to 5 W)": {"ang": [2.14], "bond_index_ICOBI": [0.47]}, "adsorbate F (which had bonds to 1 W) to surface W (which had 2 N among its neighbours)": {"ang": [2.07, 2.08], "bond_index_ICOBI": [0.34, 0.32]}, "adsorbate F (which had bonds to 1 W) to surface W (which had 3 N among its neighbours)": {"ang": [2.08, 2.11], "bond_index_ICOBI": [0.38, 0.34]}}, "height_of_its_lowest_F_over_the_outermost_N_and_W_ang": 1.74, "its_most_changed_bonds_free_and_adsorbed_ang": {"W–F": [[1.838, 2.202], [1.838, 2.088], [1.838, 2.049], [1.838, 2.043]]}, "largest_move_in_the_slab_but_for_H_ang": {"N": 0.27}, "shortest_distance_to_its_periodic_images_ang": 8.27}, "parts_of_the_energy_eV": {"straining_the_slab": 0.65, "straining_the_adsorbate": 5.87, "joining_the_two_in_those_shapes": -10.66}, "rVV10's_term_within_the_whole_eV": -0.61, "bader_charges_e": {"net_on_the_adsorbate's_atoms": -1.52, "at_its_closest_bonds_before_and_after": {"adsorbate W (which had bonds to 6 F)": [3.51, 2.54], "surface N (which had bonds to 5 W)": [-1.61, -1.63], "surface W (which had 2 N among its neighbours)": [0.65, 0.95], "adsorbate F (which had bonds to 1 W)": [-0.58, -0.71]}}, "dipole_of_the_free_adsorbate_debye": 0.0, "work_function_clean_and_covered_eV": [3.88, 4.82], "d_band_centre_of_the_clean_site_from_the_fermi_level_eV": {"W": -0.34}, "other_relaxed_structures": [{"binding": "Its W is bonded to 1 W of the surface; 4 of its F are each bonded to 1 W of the surface.", "closest_bonds": ["adsorbate W (which had bonds to 6 F) to surface W (which had 3 N among its neighbours), 2.71 Å", "adsorbate F (which had bonds to 1 W) to surface W (which had 2 N among its neighbours), 2.07 Å"], "energy_from_the_same_zero_eV": -4.13}], "structure": {"about": "In Å, from the slab's nearest atom, with z along the outward normal.", "cell_ang": [[12.103, 0.0, 0.0], [0.0, 12.103, 0.0], [0.0, 0.0, 27.0]], "adsorbate": ["W 2.01 -1.31 2.25", "F 2.58 -3.26 2.03", "F 1.49 -0.94 4.03", "F 0.27 -2.66 2.19", "F 0.29 -0.15 2.04", "F 3.71 -1.51 3.03", "F 2.78 0.58 2.30"], "nearest_atoms_of_the_slab": ["W 0.00 0.00 0.00", "W -0.14 -3.16 0.21", "W 3.06 -3.09 0.01", "W 3.06 0.03 0.29", "N 1.42 -1.66 0.21", "N 4.57 1.52 0.33", "N 4.56 -4.61 0.41", "N -1.53 1.49 0.42", "N -1.60 -4.66 0.50", "W 3.06 3.04 0.03", "W 3.04 -6.11 0.14", "W -0.01 3.01 0.14", "W -3.06 -0.03 0.15"]}}, "as_the_other_functionals_relaxed_it": {"rev-vdW-DF2": {"lattice_longer_by_percent": 0.4, "bond_from_its_W_to_W_ang": 2.64}, "vdW-DF2": {"lattice_longer_by_percent": 2.9, "bond_from_its_W_to_W_ang": 2.67}}, "orbital_levels_from_the_vacuum_eV": {"about": "An empty level within 1.2 eV of the vacuum is left out.", "r²SCAN+rVV10": {"free_adsorbate": {"highest_filled": -11.17, "lowest_empty": -5.23}}}, "notes_on_the_results": {"doubts": ["It counts as whole, but has 1 W–F bond stretched by over 18%, and so has gone part of the way to a reaction."]}, "runs_below": "They are those on the slab with its adsorbate, and any that ran out of memory. The references' had like inputs, and are left out with their warnings. The first steps were stopped after six on purpose, which the DFT code can call a failure.", "run_times": ["relaxations with a learned potential, and not DFT (103 atoms): 28 s on one shared H100.", "search for poses with the learned potential PET-MAD-S 1.6.0 and D3 (103 atoms): 1,185 s on 16 vCPUs (AMD EPYC).", "r²SCAN+rVV10 first steps from several poses in the DFT code, 3 runs (103 atoms): 596 to 1,382 s each on 8 vCPUs (AMD EPYC, Intel Xeon).", "r²SCAN+rVV10 relaxation, 2 runs (103 atoms): 345 to 496 s each on 8 vCPUs (AMD EPYC, Intel Xeon).", "r²SCAN+rVV10 single point, 2 runs (103 atoms): 1,830 to 2,804 s each on 32 vCPUs (AMD EPYC, Intel Xeon).", "r²SCAN+rVV10 single point (103 atoms): 315 s on 16 vCPUs (AMD EPYC).", "rev-vdW-DF2 relaxation (103 atoms): 548 s on 8 vCPUs (Intel Xeon).", "rev-vdW-DF2 single point (103 atoms): 67 s on 16 vCPUs (AMD EPYC).", "vdW-DF2 relaxation (103 atoms): 326 s on 8 vCPUs (AMD EPYC).", "vdW-DF2 single point (103 atoms): 94 s on 16 vCPUs (AMD EPYC)."]}